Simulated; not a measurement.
{"property": "migration barrier, by several methods", "host": "BN", "host_structure": "hexagonal", "defect": "interstitial Li", "charge": 1, "unpaired_electrons": 0, "definition": "The highest point of the lowest path that was found on which the guest can travel without end in at least one direction, counted from the defect's lowest form (a form is a relaxed local minimum), at a fixed charge and spin. As for diffusion in equilibrium, the path needn't pass through that form, though a guest that starts there has to get out of it first. The guest may take a host atom's site while that atom stays beside it (within 3.3 Å for the lowest form, unless the path has a lower one, and about 4.7 Å on the way, or 0.3 Å more in the larger cell). It leaves out the energy to form the defect, and any trapping at others. That path is r²SCAN's, for travel within the (0 0 1) plane. Only this charge was tried. It needn't be the stable one at a given Fermi level.", "in_every_method": "The structures are r²SCAN's, in fixed supercells on the host's measured lattice (Wyckoff, Crystal Structures, volume 1, 1963), and the other methods' values are at those. A method shares the doubts of those that it builds on. There is no zero-point, thermal or spin–orbit term, and the two functionals have no added dispersion term. The values are for supercells with no spin polarisation, and a state with opposite moments on two parts of the defect can be lower. A charged cell has a uniform background, and no correction, which would nearly cancel in a barrier.", "check_against_measurements": "Only the two functionals were set against measurements of anything like this defect. The search can miss a lower form or path, which no later method would mend, and a measured barrier can include trapping or be along a harder direction.", "methods": [{"method": "r²SCAN", "program": "dft", "how": "Plane-wave PAW DFT, on the host's measured lattice (Wyckoff, Crystal Structures, volume 1, 1963), with the supercell fixed and all atoms free, but for one far atom in each layer, whose two coordinates along the layer were fixed to keep the layers in register. Forms were relaxed from many starts and joined by climbing-image elastic bands, in r²SCAN at 420 eV, in 128 sites with one mean-value k-point. The search then went on from its low forms and hops in 432 sites with the Γ point. In all it took 44 relaxations and 23 bands in r²SCAN. r²SCAN's barrier is from single points on the deciding structures, at 520 eV with one mean-value k-point. Those runs were made earlier, and aren't among the times below.", "known_error": "It missed 10 loosely measured barriers of interstitials, most in nitrides, by 0.43 eV on average (at worst 1.15 too low).", "barrier_eV": 0.48}, {"method": "HSE06", "program": "dft", "how": "r²SCAN's value, plus the change from r²SCAN to HSE06 in self-consistent single points, in 128 sites at 520 eV with one mean-value k-point.", "known_error": "With its own structures it did about as well as r²SCAN on those.", "barrier_eV": 0.48}, {"method": "RPA+ on r²SCAN's orbitals", "program": "dft", "how": "r²SCAN's value, plus the change from r²SCAN to exact exchange with random-phase correlation and a local short-range correction, evaluated once on r²SCAN's orbitals. That is for the whole cell of 128 sites at 500 eV, without the cores' correlation, at the one k-point (½, ½, 0).", "known_error": "It wasn't checked on this sort of defect, and was no nearer than r²SCAN to other guests' measured barriers. Another k-point moved its change by up to 0.24 eV in a test with a small gap, and by 0.03 or less in four others.", "barrier_eV": 0.44, "each_run_with_its_scf": ["16.3 minutes on 32 vCPUs, with 20 GiB", "13.3 minutes on 32 vCPUs, with 20 GiB"]}, {"method": "RPA+ on HSE06's orbitals", "program": "dft", "how": "HSE06's value, plus the change from HSE06 to exact exchange with random-phase correlation and a local short-range correction, evaluated once on HSE06's orbitals. That is for the whole cell of 128 sites at 500 eV, without the cores' correlation, at the one k-point (½, ½, 0).", "known_error": "It wasn't checked on this sort of defect, and was no nearer than r²SCAN to other guests' measured barriers. Other k-points moved its change by up to 0.05 eV in five hops in Si and Ge.", "barrier_eV": 0.45, "each_run_with_its_scf": ["19.7 minutes on 32 vCPUs, with 24 GiB", "18.1 minutes on 32 vCPUs, with 24 GiB"]}, {"method": "CCSD(T) embedded in RPA+", "program": "dft", "how": "The value in RPA+ on HSE06's orbitals, plus the change when coupled cluster with singles, doubles and perturbative triples replaces it for 50 electrons on and around 1 Li, 6 N and 6 B, in the same cell and at the same k-point. It keeps about 8 to 11 virtual natural orbitals for each occupied one, with an MP2 correction for more. The rest of the crystal stays in RPA+.", "known_error": "It wasn't checked on this sort of defect, and was no nearer than r²SCAN to other guests' measured barriers. A larger region or more virtual orbitals moved it by up to 0.03 eV in five simple closed-shell hops.", "barrier_eV": 0.46, "each_run_with_its_scf_and_rpa": ["39.5 minutes on 32 vCPUs, with 30 GiB", "41.0 minutes on 32 vCPUs, with 31 GiB"]}], "warnings_in_those_runs": {"correlation_precision": "With these settings, the correlated method runs partly below double precision."}, "structures": {"about": "r²SCAN's places in the smaller cell, in Å, of the atoms near the change, at the minimum and then at the saddle, where like atoms are paired by nearness. The saddle needn't lie beside the minimum, so the arrows needn't show a single hop, and an atom's periodic image may be nearer to the guest than the place that is shown. A star marks CCSD(T)'s region.", "unit_cell_ang": [[2.504, 0.0, 0.0], [-1.252, 2.169, 0.0], [0.0, 0.0, 6.661]], "supercell_ang": [[10.016, 0.0, 0.0], [-5.008, 8.674, 0.0], [0.0, 0.0, 13.322]], "atoms": ["Li* 0.00 0.00 0.00 → 1.25 0.02 0.03", "N* 1.25 0.72 -1.72 → 1.25 0.72 -1.85", "N* 1.25 -0.72 1.72 → 1.25 -0.72 1.89", "B* 1.27 0.73 1.80 → 1.25 0.74 2.01", "B* 1.27 -0.73 -1.80 → 1.25 -0.74 -1.96", "N* -1.25 0.72 -1.72 → -1.25 0.73 -1.76", "N* -1.25 -0.72 1.72 → -1.25 -0.73 1.80", "N* 0.00 1.44 1.72 → 0.00 1.44 1.86", "N* 0.00 -1.44 -1.72 → 0.00 -1.44 -1.82", "B* 0.00 1.46 -1.80 → -0.01 1.46 -1.82", "B* 0.00 -1.47 1.80 → -0.01 -1.46 1.86", "B* -1.27 0.73 1.80 → -1.26 0.72 1.82", "B* -1.27 -0.73 -1.80 → -1.26 -0.72 -1.77", "N 2.51 1.45 1.75 → 2.50 1.44 1.86", "B 2.51 1.45 -1.70 → 2.52 1.46 -1.82", "N 2.51 -1.45 -1.76 → 2.50 -1.44 -1.82", "B 2.51 -1.45 1.70 → 2.52 -1.46 1.86", "N 3.76 0.72 -1.69 → 3.76 0.73 -1.76", "N 3.75 -0.72 1.69 → 3.75 -0.73 1.80", "B 3.76 0.72 1.72 → 3.76 0.72 1.82", "B 3.76 -0.72 -1.73 → 3.76 -0.72 -1.78"]}, "run_times": ["r²SCAN single point, in the DFT code, 2 runs (129 atoms): 9 s each on 16 vCPUs (AMD EPYC).", "HSE06 single point, in the DFT code, 2 runs (129 atoms): 35 to 37 s each on 16 vCPUs (AMD EPYC).", "RPA+ single point on r²SCAN's orbitals, in the DFT code, 2 runs (129 atoms): 801 to 977 s each on 32 vCPUs (AMD EPYC).", "RPA+ single point on HSE06's orbitals, in the DFT code, 2 runs (129 atoms): 1,085 to 1,184 s each on 32 vCPUs (AMD EPYC).", "CCSD(T) within RPA+ single point on HSE06's orbitals, in the DFT code, 2 runs (129 atoms): 2,373 to 2,465 s each on 32 vCPUs (AMD EPYC)."]}